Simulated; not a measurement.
{"formula": "Y2IrGa3", "space_group": "Cm", "property": "optical response and colour of a metal", "method": {"name": "r²SCAN", "program": "dft", "known_error": "In our tests on 21 metals, its reflectance near 633 nm missed the measured one by 4 percentage points in the median, but by 19 to 28 in copper, TiN and AuAl₂, and in an earlier test by 38 in VN."}, "notes": ["The spectrum is that of independent particles, without local fields or spin–orbit coupling. The free electrons' damping isn't calculated, but taken as 0.1 eV. The transitions between bands are smeared by 0.1 eV, and their lifetimes, which would smooth peaks and dips, are left out.", "A reflectance is a flat surface's at normal incidence, and the colour is that of its mirror reflection in daylight. They and ε are means over polarisations. The film is free-standing and has that mean ε, and the sunlight is AM1.5G. The sphere is far smaller than the wavelength, and a value for a range is a mean over photon energy.", "The lowest plasmon is taken as the first energy at which ε₁ rises through zero with an ε₂ under 2, or under 5 if that zero is sharp. The strongest peak of energy loss can lie far higher. Over 8 eV ε₁ often grazes zero, so the plasmon can be many eV wide, and another zero could have counted. Its energy hasn't been tested against measurement."], "values": {"unscreened_plasma_energy_of_free_electrons_eV": 3.86, "least_unscreened_plasma_energy_over_polarisations_eV": 3.26, "polarisation_of_plasmon_and_onset": "in the direction in which the crystal conducts best", "lowest_plasmon_eV": 14.67, "interband_onset_eV": null, "reflectance_percent": {"450 nm": 47, "550 nm": 51, "633 nm": 54, "650 nm": 54}, "permittivity_at_633_nm": {"ε1": -0.17, "ε2": 18}, "interband_ε2": {"0.5 eV": 47, "0.75 eV": 35, "1 eV": 35, "1.25 eV": 32, "1.5 eV": 22, "2 eV": 18, "3 eV": 14, "5 eV": 7.8}, "plasmonic_quality_−ε1/ε2_at_633_nm": 0.01, "colour_CIELAB": {"L*": 76, "a*": 3, "b*": 4, "C*": 5}, "sunlight_absorbed_by_an_opaque_piece_percent": 44, "daylight_through_a_10_nm_film_percent": 27, "width_of_hyperbolic_range_eV": 0.0, "absorption_of_a_small_sphere_in_water_um2_per_um3": {"400 to 700 nm": 16, "700 to 1350 nm": 5.3}, "mean_interband_ε2_from_800_to_2500_nm": 33}, "structure": {"cell": {"a": 10.404, "b": 4.275, "c": 7.104, "beta": 131.51}, "sites": [["Y", "2a", 0, 0, 0], ["Y", "2a", 0.0975, 0, 0.6061], ["Ir", "2a", 0.3885, 0, 0.6092], ["Ga", "2a", 0.3805, 0, 0.2163], ["Ga", "2a", 0.7039, 0, 0.0017], ["Ga", "2a", 0.7186, 0, 0.4175]], "relaxed_in": "r²SCAN", "starting_structure": "a calculated one from the Alexandria database"}, "ground_state": {"method": "r²SCAN", "program": "dft", "energy_above_hull_meV_per_atom": 36, "magnetic_order": "none"}, "notes_on_the_results": {"notes": ["The free electrons' plasma energy is 3.86 eV (4.7 along b, 3.4 at 26° from a and 3.3 at 16° from c). The plasmon is given for light polarised in the direction in which the crystal conducts best. That polarisation's ε₁ first rises through zero at 2.41 eV, but with an ε₂ of 11 that is too damped to count as a plasmon. The lowest zero that is sharp, or has little loss, is the plasmon at 14.67 eV.", "For light polarised in the direction in which the crystal conducts best, the ε₂ of the transitions between bands is already over 1 at 0.3 eV, the lowest energy that is looked at, so no onset is given. A clear window, in which it stays under 1 just above the plasmon, is looked for only where the plasmon lies under 5 eV.", "At 633 nm, by axis, ε is −5.3 + 15i along b, 0.16 + 20i at 8° from c and 4.6 + 21i nearly perpendicular to the bc plane. Depending on the polarisation, the reflectance runs from 51 to 57%, a contrast of 6 points.", "The absorption of a small sphere of it in water has no strong, clear peak between 0.5 and 5 eV, but rises to 67 μm² per μm³ by 5 eV. The sphere's plasmon needs ε₁ near −3.5 and a small ε₂.", "From 0.68 eV to 2.41 eV, ε₁ is negative for one polarisation and positive for another, and that is the widest of several such stretches. But to count as hyperbolic it has to be larger in size than ε₂ in both, and no such range is 0.05 eV wide. Within that stretch it comes nearest at 0.84 eV, where ε is −15 + 40i along b and 11 + 28i at 4° from c."]}, "run_times": {"this_property": ["r²SCAN single point with independent-particle optics (6 atoms, 480 k-points, 50 empty bands): 36 min on 4 vCPUs (AMD EPYC)."]}}